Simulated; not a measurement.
{"formula": "RbNaAgCl3", "space_group": "P2_1/m", "property": "effective masses", "method": {"name": "r²SCAN+rVV10 without spin–orbit coupling or phonons, as the bare bands' conductivity masses, averaged over each edge's carriers at 300 K", "program": "The DFT code and BoltzTraP2 26.3.1", "known_error": "We have no test on bands as narrow as its holes', whose masses depend strongly on the functional, and whose real carriers often hop as small polarons, while in our tests the electrons' masses of 12 semiconductors were 8% off HSE06's."}, "notes": ["A carrier's mass is the harmonic mean over directions.", "The distance to the next band is the least at one k-point, among the states within 0.1 eV of the edge.", "Values are capped at 50 mₑ. A heavier mass is only rough, and the interpolation's noise can make it far too light.", "The remaining notes are on the crystal's structure and ground state.", "r²SCAN+rVV10 puts Cu's and Ag's filled d levels too high, so such a compound's gap is typically 1 to 2 eV too narrow, and can close."], "structure": {"cell": {"a": 8.348, "b": 4.207, "c": 9.562, "beta": 109.1}, "sites": [["Rb", "2e", 0.2272, 0.25, 0.2399], ["Na", "2e", 0.6677, 0.25, 0.1283], ["Ag", "2e", 0.1089, 0.25, 0.6008], ["Cl", "2e", 0.0971, 0.25, 0.863], ["Cl", "2e", 0.5238, 0.25, 0.8321], ["Cl", "2e", 0.7592, 0.25, 0.476]], "relaxed_in": "r²SCAN+rVV10", "starting_structure": "a calculated one from the Alexandria database"}, "values": {"electron_mass_mₑ": 0.63, "electron_masses_by_direction_mₑ": {"along b": 0.49, "at 4° from [10−1]": 0.7, "at 12° from [101]": 0.75}, "electron_density_of_states_mass_mₑ": 0.61, "effective_density_of_conduction_states_at_300_K_per_cm3": 1.2e+19, "conduction_bottom_at": "Γ", "distance_to_the_next_conduction_band_eV": 2.23, "hole_mass_mₑ": 3.8, "hole_masses_by_direction_mₑ": {"along b": 1.3, "at 7° from a": "over 50", "at 7° from the normal to the ab plane": "over 50"}, "hole_density_of_states_mass_mₑ": 6.1, "effective_density_of_valence_states_at_300_K_per_cm3": 3.8e+20, "valence_top_at": "Γ", "distance_to_the_next_valence_band_eV": 0.07}, "ground_state": {"method": "r²SCAN+rVV10", "program": "dft", "energy_above_hull_meV_per_atom": 44, "magnetic_order": "none"}, "notes_on_the_results": {"notes": ["Holes, whose edge lies at Γ: 1.31 mₑ along b, 70 at 7° from a and 180 at 7° from the normal to the ab plane, with a harmonic mean of 3.83. Their density-of-states mass, with all bands and valleys, is 6.13 mₑ. At the edge's own wavevector, the next band lies 0.14 eV lower. Among the states within 0.1 eV of the edge, that vertical distance falls to about 0.07 eV."]}, "run_times": {"this_property": ["r²SCAN+rVV10 single point with band energies, 5 runs (12 atoms, 32 k-points): from 10 s (bands at 52 k-points) to 26 s (bands at 258 k-points) on 16 vCPUs (Intel Xeon), summing to 94 s.", "BoltzTraP2, band interpolation and Boltzmann transport (12 atoms, 6 bands, 441 irreducible k-points): 4 s on 4 vCPUs (AMD EPYC).", "Together these used 25 vCPU-minutes."]}}